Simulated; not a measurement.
{"film": "Mo5Si3", "face": "Mo₅Si₃(110)", "precursor": "Mo((CH3)3CN)2(N(CH3)2)2", "co_reactants": ["SiH3CH3"], "about": "A calculated cycle of thermal atomic layer deposition (ALD), in growth on one face of the film itself, so it says nothing of nucleation on another material. Its values are calculated, and use a measurement only where they say so. The precursor and the process may never have been tried, and volatility wasn't calculated. * marks an adsorbed species, (g) a gas and (s) a solid. Formulas show which atoms are joined, and no multiple bonds.", "caveat": "In rev-vdW-DF2's tests of this slab with Cl, CO and an adatom, a finer k-mesh than the energies' moved an energy of adsorption by up to 0.01 eV (0.7%), a wider cell (where the site was the same) by 0.010 eV (0.5%), and more held layers by 0.11 eV (5.8%), where the percentages are of those energies' mean size.", "series": ["Thermal ALD on Mo₅Si₃(110) with SiH3CH3, in which the metal's precursor changes", "Thermal ALD on Mo₅Si₃(110) from Mo((CH3)3CN)2(N(CH3)2)2, in which the co-reactant changes", "Thermal ALD from Mo((CH3)3CN)2(N(CH3)2)2 and SiH3CH3, in which the film or its face changes"], "conditions": "Mo((CH3)3CN)2(N(CH3)2)2 at 10 Pa for 2 s, then SiH3CH3 at 100 Pa for 10 s, each followed by 5 s in vacuum.", "method": {"slab": "The slab was cut from the crystal at rev-vdW-DF2's lattice (a = 9.661, c = 4.905 Å), and is 6.8 Å thick, with its lowest 39% of atoms held and Si outermost. In rev-vdW-DF2 it had the lowest surface energy of 18 endings of 3 low-index faces that aren't polar, each in its smallest cell, at chemical potentials midway between those of the film's equilibria with its two neighbouring solids.", "dft": "Plane-wave PAW DFT in our DFT code. Each adsorbed fragment and each step was calculated alone on a slab about 11 to 14 Å wide. Learned potentials proposed poses and paths, and rev-vdW-DF2 gave the structures and the adsorbates' harmonic vibrations. r²SCAN+rVV10, optB88-vdW and RPBE are single points on those. optB88-vdW is close kin to rev-vdW-DF2, so their agreement shows little. RPBE has no dispersion, and can leave a molecule unbound on those structures, which acts as a false barrier to its landing, so its kinetics means little for bulky precursors.", "network": "The steps were listed by rule: the loss of each ligand, the scissions of small fragments, chosen transfers of H and of ligands, and the ways to volatile products. A step outside that list may be faster. A metal complex or silane that any of our cycles doses is taken only in the pose in which it lands, even where a step makes it on the face. Some have a form that is lower by 0.2 to about 2 eV, so such a step can be far too slow. A larger ligand breaks down only by the one or two routes that a rough search with the learned potential PET-MAD found easiest, and takes H in one order. That choice matters: for one Ru precursor, adding other cycles' carbon fragments cut the growth 7 to 600 times, and the precursor's own deposition thousands of times.", "rates": "Harmonic transition-state theory, on the adsorbates' own modes less a saddle's lowest, with those under 50 cm⁻¹ raised to that, and ideal gases with their full entropy. There's no tunnelling, and equivalent paths count once. Diffusion and a molecule's landing in its adsorbed state are assumed to have no barrier. An atom joins or leaves a solid, with no barrier, as a bare adatom. On a flat face a lone one usually lies well above the solid, so the last ligand may leave more easily at a real step or island. A metal atom can also do so with one of the face's O, as at a kink, and in a further run with one halogen. Either can give etching, which may or may not be real. Where DFT's layers of a compound film's own elements, or of Al or Zn, gather into islands, atoms also pass straight between those and the solids, which can speed etching as well as growth, though a step's values are a lone adatom's. Other atoms first have to leave theirs.", "simulation": "Our own mean-field rate equations, with 15 sites a nm² and nothing fitted to measurements, ran from the clean face for up to 100 cycles. Residues can go on building up for thousands, so even a growth that isn't marked as still changing may later fall, or stop. By-products never return, one with a metal, Si or B but no C or H leaves no faster than its vapour pressure in that functional allows (where it isn't also a reactant, and the calculated solids and 100 Pa of O2 can make it up; RPBE's is often many powers of ten above the others', and can give false etching), and the face keeps its structure. In a cycle, residues stay on top and block the face, and a solid that their chemical potentials favour is only noted. The precursor was also run by itself, on the steps that all its cycles on this face share, and once more with its metal's carbides, nitrides, oxides and phosphides free to grow and one atomic layer of the film within reach. Any carbon of its own can also become graphite, with no barrier, in a third such run, and in no other. In those three its own O, and its N except on a nitride, are crowded as its other fragments are. No other solid has a surface of its own, so the model can miss the growth of an oxide that ends a real window. The cycles ended sooner only where they repeated exactly, or were very slow to integrate. Any others are marked as still changing if their deposit varied by over 5% plus 0.005 atoms a nm² in the last 30, unless they swing. A swing's mean can depend on the time steps. The metal and each calculated compound of the film's two elements can grow, with no barrier to nucleation or to mixing, though a bare metal atom reaches a compound only through its pure solid, and one atomic layer of the earlier film can react in each cycle, or in the whole of a reactant's run by itself. Many windows rest on that depth. Si or B that nothing takes up stays adsorbed, so its dose limits itself by assumption. Bare foreign adatoms that are under 1e-20 a site name no solid, unless the face also holds islands of them, or bare carbon chains.", "crowding": "A fragment's binding weakens as in DFT's layers of it, or of one with the same two or more atoms other than H, and steeply beyond the densest, which a small cell can make too sharp for a large ligand. Any other, and NH3, is raised by the layer's spreading pressure times its van der Waals footprint, and if it's volatile by at most its binding. Any attraction in DFT's layers is left out, unless single atoms gather into islands. A gas with a calculated vapour pressure counts as volatile above 1e-4 Pa, a sharp switch that can itself start or stop the growth. Only this cycle's own layers lend their curves, so another cycle on this face may crowd the same fragment differently. A molecule that may lie on top of the layer takes almost no room, so one that evaporates slowly can pile up past a layer. A metal complex's saddle is raised as its reactants are, and any other by the mean of its two sides. There are no hydrogen bonds between unlike species, so NH3 and H2O are hindered too much. In 5678 of our rev-vdW-DF2 calculations of a fragment or a saddle in a layer of another, made after this rule was chosen, the mean rise was 0.52 eV, and 0.80 eV by this rule, whose mean error was 0.50 eV (77% of the rises' mean size). 40% of those layers were of O, CO, Cl or F, and 75% on pure metals. A full layer can jam, since a step's products need their whole size in it, which can give a false lack of growth. Growth can be very sensitive to those sizes: making one residue 7% smaller cut one cycle's a hundredfold, and giving fragments that differ only in H their own sizes, in place of one, moved some onsets by over 200 K, in several functionals alike. The model also assumes that H crowds only H, that bare metal atoms crowd only each other, that a co-reactant's own O, N, halogen, Si, B, Al or Zn species crowd only each other (but for O beside a halide or oxide precursor), and that all the rest crowd each other. In DFT's layers those groups do crowd each other. The assumption stands in for a real layer's defects and for reactions on top of it, so the groups' amounts can add up to more than a real face holds. One further run has a single group. Where a layer was calculated in two cells, and its lone fragment binds more strongly in the wider one than in the narrower, that gain is left out, as is any smaller repulsion."}, "checks_against_measurements": ["This model missed our pass mark against published processes (70% of each outcome right, and temperatures within 50 K, better than guessing their median and 75% in order). So did an earlier version, whose cases guided its changes. It ran at its own doses, on flat faces, and is fitted to no case, but wasn't built blind to any. Growth counted, self-limited or not, at any temperature that the paper tried, unless one foreign solid stayed favoured. The figures are rev-vdW-DF2's. Its new cases are too few for a pass. Of 6 processes that grew the metal, it grew it in 3, but all of those are just old cases with one more dose. In 6 that grew an oxide or a nitride, it grew no metal, but nothing else either. For 7 precursors, its temperatures of decomposition were a mean 219 K from the published ones (42% of the absolute temperature; +162 K with its sign), or 120 K (23%; +40 K) if their carbon can become graphite, against 85 K for guessing their median. Many of the published ones are only upper bounds, and one is disputed. On the old cases, which are no test of the changes, it grew the metal in 19 of the 24 that did (RPBE in 4, and rev-vdW-DF2 in 2 if every adsorbate crowds every other), and wrongly in 3 of the 11 that didn't. It was off by 78 K (16%; +58 K) in 18 lowest reported temperatures of growth, against 47 K for guessing, and by 267 K (50%; +255 K) in 8 of decomposition, or 126 K (24%; +37 K) with graphite, against 86 K. Temperatures outside 50 to 650 °C count as those ends, and without graphite 9 of the 15 precursors didn't decompose below 650 °C. Most of the processes that grew the metal burn the ligands of Ru, Rh or Ir, and none confirms the model's growth from a chloride, or of a silicide or an aluminide.", "The model also missed our pass mark on published processes for Co, Cu, Ni, Pt, W and four nitrides, with no silicide or aluminide among them. They were listed beforehand, but the model was then changed after runs on closely related cycles, and a few weren't calculated. In rev-vdW-DF2 it grew the metal in 13 of 15 that did (7 if every adsorbate crowds every other, and 4 in RPBE), though two of those were only a Cu precursor's own decomposition. The count stayed at 13 until more of nitrogen's steps were added, which made it 14, but that came after these results had been seen, so the gain is no test. It grew the metal in just 2 of 12 more that had been set aside as poorer tests. It grew a conducting nitride in 2 of 10 that did, and only from 450 °C. Of 28 that gave an oxide, another nitride or nothing, it wrongly grew the conductor in 11 (4 with that crowding), and nothing in 14. With O₂ or O₃ as the only co-reactant, all 12 processes of Co, Cu, Ni and W really gave oxides, but it gave the metal in 7. It was off by a mean 122 K (23% of the absolute temperature; +89 K with its sign) in 11 lowest reported temperatures of growth, most of all on the nitrides, against 79 K for guessing their median. In 11 temperatures of decomposition, many only bounds and none on Cu or Ni, it was off by 264 K (51%; +264 K), or 135 K (26%; +84 K) with graphite, against 66 K. Those figures count as 650 °C the 2 that didn't grow below that, and the 7 that didn't decompose (1 with graphite).", "Against the tabulated enthalpies of 26 whole reactions of 12 precursors (halides, carbonyls and RuO₄), for each molecule of precursor, the mean absolute error was 1.57 eV (47% of the mean size) in rev-vdW-DF2, 1.59 (47%) in r²SCAN+rVV10, 1.94 (57%) in optB88-vdW and 1.76 (52%) in RPBE. Every one was too far uphill in every method, so the methods' spread doesn't show this error. VASP repeated three of them in all but RPBE, and was a further 0.05 to 0.36 eV uphill (2% to 13% of the error). In rev-vdW-DF2, 93 differences between them of over 0.3 eV (5.1 on average) were 15% off, and 95% had the right sign. So rev-vdW-DF2 missed our pass mark (0.5 eV and 15%). For 3 that burn two precursors' ligands, the mean absolute error was 5.53 eV (8.9% of the mean size) in rev-vdW-DF2, 4.46 (7.1%) in r²SCAN+rVV10, 5.67 (9.1%) in optB88-vdW and 4.88 (7.8%) in RPBE. So rev-vdW-DF2 missed our pass mark (the same).", "Against 15 barriers of small molecules on Ru, Rh, Ir and NiAl, derived from measurements (three are those of functionals that match molecular beams, one of them RPBE), the mean absolute error was 0.41 eV (46% of the mean size) in rev-vdW-DF2, 0.50 (55%) in r²SCAN+rVV10, 0.35 (39%) in optB88-vdW and 0.16 (18%) in RPBE. On average rev-vdW-DF2 put the 7 from the gas 0.56 eV (77%) too low, the 5 splittings on the surface 0.29 eV (31%) too low and the 3 recombinations 0.28 eV (22%) too high. In rev-vdW-DF2, 29 differences between them of over 0.2 eV (0.87 on average) were 58% off, and 86% had the right sign. So rev-vdW-DF2 missed our pass mark (0.2 eV and 25%, with differences under 50% off and 85% right in sign). RPBE met it. Trends between faces are barely tested. No measured case had a halogen, a precursor or a large ligand, or was on Mo or a silicide.", "Against 9 binding energies of H, O and small molecules on Ru, Rh and Ir, derived from measurements, the mean absolute error was 0.33 eV (29% of the mean size) in rev-vdW-DF2, 0.49 (43%) in r²SCAN+rVV10, 0.33 (29%) in optB88-vdW and 0.29 (25%) in RPBE. In rev-vdW-DF2, all of them were too strong. RPBE's error is mostly that of NH₃ and two alkanes, which it binds too weakly or not at all. In rev-vdW-DF2, 7 differences between them of over 0.2 eV (0.61 on average) were 25% off, and 100% had the right sign. So rev-vdW-DF2 missed our pass mark (0.2 eV and 25%, with differences under 50% off and 85% right in sign). Trends between faces are barely tested. No measured case had a halogen, a precursor or a large ligand, or was on Mo or a compound."], "this_network": {"fragments": 86, "steps": {"with a saddle": 122, "with no saddle on their lowest proposed path": 5, "with an estimated top": 3}, "layers": 17}, "how_steps_are_given": "Each functional's list is the reaction energy and the barrier (electronic, in eV), and log10 of the rate constant per second at 200, 300 and 400 °C. All are for the bare face, and count from reactants that lie apart, so crowding changes them. A rate is the constant times each reactant's coverage, and a landing's is for one site at its dose's pressure. The bonds and the prefactor are rev-vdW-DF2's, and the prefactor goes with the electronic barrier at 300 °C. The lists of fastest steps rank only scissions, chosen transfers and desorption, and not additions or most other reverse steps, which may be faster.", "cycle": {"simulation": "rev-vdW-DF2's at 400 °C", "outcome": "no growth of Mo5Si3, with solid Si3N4 favoured", "route": "A closed route for one unit of film, which doesn't run at any useful rate. It's pieced together from the commonest steps in any of that simulation's cycles, with a preference for taking up a co-reactant and for ordinary by-products.", "net": {"reaction": "5 Mo((CH3)3CN)2(N(CH3)2)2(g) + 3 SiH3CH3(g) → Mo5Si3(s) + 10 CH3C(CH2)CH3(g) + 3 CH3NCH2(g) + 17 HCN(g) + 28 H2(g)", "electronic energy, and free energy at 200, 300 and 400 °C with each gas at 1 bar, in eV": {"rev-vdW-DF2": [39.85, -0.79, -7.78, -14.83], "r²SCAN+rVV10": [43.83, 3.19, -3.81, -10.86], "optB88-vdW": [40.13, -0.51, -7.51, -14.55], "RPBE": [32.15, -8.49, -15.49, -22.54]}, "agreement": "The functionals agree on the sign at 300 °C, where they differ by up to 11.68 eV, or 135% of its mean size.", "by_other_methods": {"about": "Enthalpy at 298 K, partly from measurement. The gases and the solid's free atoms are in each method, in Gaussians, with rev-vdW-DF2's vibrations. The atoms condense by their elements' measured enthalpies of sublimation (CRC Handbook, 2000), and a compound forms from its elements in rev-vdW-DF2. It has no spin–orbit coupling, whose lowering of a heavy atom would put deposition further downhill. No rate or simulation uses it. Against the tabulated enthalpies of 12 reductions of gaseous halides and oxides by H₂, the mean absolute error was 0.46 eV (20% of the mean size) in ωB97M-V, 0.55 (23%) in ωB97M(2) and 0.35 (15%) in CCSD(T). So ωB97M-V missed our pass mark (0.5 eV and 15%). On the 26 reactions by which the slabs' methods were checked, the mean absolute error was 0.72 eV (21% of the mean size) in ωB97M-V, 0.85 (25%) in ωB97M(2) and 0.32 (9.4%) in CCSD(T). On the 3 that burn ligands, the mean absolute error was 1.68 eV (2.7% of the mean size) in ωB97M-V, 1.68 (2.7%) in ωB97M(2) and 0.32 (2.1%) in CCSD(T) (on the 1 that gave a value). No scored case had Rh or Ir.", "enthalpy_at_25_°C_eV": {"ωB97M-V": 25.32, "ωB97M(2)": 29.05}}}, "doses": [{"dose": "Mo((CH3)3CN)2(N(CH3)2)2", "sum": "5 Mo((CH3)3CN)2(N(CH3)2)2(g) + 3 Si* → Mo5Si3(s) + 10 CH3C(CH2)CH3(g) + 3 CH3NCH2(g) + 14 HCN(g) + 41/2 H2(g) + 3 N*", "steps": [{"step": "Mo((CH3)3CN)2(N(CH3)2)2(g) → Mo((CH3)3CN)2(N(CH3)2)2*", "times": "5", "rev-vdW-DF2": [-2.28, 0.0, 3.7, 3.6, 3.6], "r²SCAN+rVV10": [-2.6, 0.0, 3.7, 3.6, 3.6], "optB88-vdW": [-2.44, 0.0, 3.7, 3.6, 3.6], "RPBE": [0.24, 0.24, -9.9, -9.1, -8.6]}, {"step": "Mo((CH3)3CN)2(N(CH3)2)2* → Mo((CH3)3CN)2(N(CH3)2)* + N(CH3)2*", "times": "5", "note": "Its lowest proposed path had no saddle. Any further barrier is the height of a pose on that path over the lowest one.", "rev-vdW-DF2": [-1.38, 8.2, 8.9, 9.3], "r²SCAN+rVV10": [-1.34, 0.37, 8.4, 9.0, 9.4], "optB88-vdW": [-1.28, 0.41, 7.9, 8.6, 9.1], "RPBE": [-0.44, 0.77, 4.0, 5.4, 6.4], "log10_prefactor": 12.2}, {"step": "Mo((CH3)3CN)2(N(CH3)2)* → Mo((CH3)3CN)(N(CH3)2)* + (CH3)3CN*", "times": "5", "rev-vdW-DF2": [-1.6, 0.16, 11.6, 11.9, 12.0], "r²SCAN+rVV10": [-1.74, 0.05, 12.7, 12.7, 12.8], "optB88-vdW": [-1.46, 0.18, 11.4, 11.7, 11.9], "RPBE": [-0.98, 0.36, 9.4, 10.1, 10.5], "bonds_at_the_saddle": "Mo–N 2.74 Å", "log10_prefactor": 13.2}, {"step": "Mo((CH3)3CN)(N(CH3)2)* → Mo(N(CH3)2)* + (CH3)3CN*", "times": "5", "note": "Its lowest proposed path had no saddle. Any further barrier is the height of a pose on that path over the lowest one.", "rev-vdW-DF2": [-0.04, 0.42, 10.4, 11.4, 12.0], "r²SCAN+rVV10": [-0.02, 0.48, 9.7, 10.8, 11.5], "optB88-vdW": [-0.06, 0.33, 11.3, 12.1, 12.7], "RPBE": [-0.7, 0.0, 13.0, 13.1, 13.1], "log10_prefactor": 15.0}, {"step": "(CH3)3CN* → CH3C(CH2)(CH3)N* + H*", "times": "10", "rev-vdW-DF2": [0.05, 1.62, -3.8, -1.0, 0.9], "r²SCAN+rVV10": [0.02, 1.71, -4.8, -1.9, 0.2], "optB88-vdW": [0.08, 1.66, -4.3, -1.4, 0.6], "RPBE": [0.12, 1.77, -5.5, -2.4, -0.2], "bonds_at_the_saddle": "C–H 2.17 Å", "log10_prefactor": 13.2}, {"step": "CH3C(CH2)(CH3)N* → CH3C(CH2)CH3* + N*", "times": "10", "rev-vdW-DF2": [-0.22, 1.01, 3.7, 5.5, 6.8], "r²SCAN+rVV10": [-0.3, 1.05, 3.2, 5.1, 6.5], "optB88-vdW": [-0.25, 0.96, 4.3, 6.0, 7.2], "RPBE": [-0.5, 0.77, 6.2, 7.6, 8.6], "bonds_at_the_saddle": "C–N 2.49 Å", "log10_prefactor": 14.4}, {"step": "CH3C(CH2)CH3* → CH3C(CH2)CH3(g)", "times": "10", "rev-vdW-DF2": [1.36, 1.36, 4.0, 6.3, 8.0], "r²SCAN+rVV10": [1.5, 1.5, 2.5, 5.1, 7.0], "optB88-vdW": [1.37, 1.37, 3.9, 6.3, 7.9], "RPBE": [0.46, 0.46, 13.0, 13.1, 13.1], "log10_prefactor": 18.3}, {"step": "Mo(N(CH3)2)* → Mo(CH3NCH2)* + H*", "times": "5", "rev-vdW-DF2": [0.07, 0.8, 5.8, 7.0, 7.9], "r²SCAN+rVV10": [0.11, 0.89, 4.8, 6.2, 7.2], "optB88-vdW": [0.14, 0.87, 5.0, 6.4, 7.3], "RPBE": [0.66, 0.92, 4.5, 5.9, 7.0], "bonds_at_the_saddle": "C–H 1.66 Å", "log10_prefactor": 14.0}, {"step": "Mo(CH3NCH2)* → Mo* + CH3NCH2*", "times": "5", "rev-vdW-DF2": [0.02, 1.53, -2.9, -0.1, 1.8], "r²SCAN+rVV10": [-0.03, 1.6, -3.7, -0.8, 1.3], "optB88-vdW": [0.01, 1.54, -3.0, -0.2, 1.8], "RPBE": [0.03, 1.52, -2.9, -0.1, 1.9], "bonds_at_the_saddle": "Mo–N 3.74 Å", "log10_prefactor": 13.3}, {"step": "Mo* → Mo(s)", "times": "5", "reaction_energy_eV": {"rev-vdW-DF2": -1.62, "r²SCAN+rVV10": -1.6, "optB88-vdW": -1.6, "RPBE": -1.41}}, {"step": "5/3 Mo(s) + Si* → 1/3 Mo5Si3(s)", "times": "3", "reaction_energy_eV": {"rev-vdW-DF2": -1.21, "r²SCAN+rVV10": -1.34, "optB88-vdW": -1.14, "RPBE": -1.21}}, {"step": "Mo(N(CH3)2)* + N(CH3)2* → Mo(N(CH3)2)2*", "times": "5", "rev-vdW-DF2": [0.45, 0.98, 2.9, 4.7, 6.0], "r²SCAN+rVV10": [0.46, 1.01, 2.6, 4.5, 5.8], "optB88-vdW": [0.49, 0.96, 3.2, 5.0, 6.2], "RPBE": [0.73, 0.85, 4.4, 5.9, 7.0], "bonds_at_the_saddle": "Mo–N 3.44 Å", "log10_prefactor": 13.4}, {"step": "Mo(N(CH3)2)2* → Mo(CH3NCH2)(N(CH3)2)* + H*", "times": "5", "rev-vdW-DF2": [-0.5, 0.58, 7.9, 8.8, 9.4], "r²SCAN+rVV10": [-0.48, 0.65, 7.2, 8.2, 8.9], "optB88-vdW": [-0.49, 0.64, 7.3, 8.3, 9.0], "RPBE": [-0.46, 0.64, 7.3, 8.3, 9.0], "bonds_at_the_saddle": "C–H 1.59 Å", "log10_prefactor": 13.9}, {"step": "Mo(CH3NCH2)(N(CH3)2)* → Mo(N(CH3)2)* + CH3NCH2*", "times": "5", "rev-vdW-DF2": [-0.23, 2.5, 4.4, 5.7], "r²SCAN+rVV10": [-0.32, 1.04, 2.2, 4.1, 5.5], "optB88-vdW": [-0.23, 1.03, 2.3, 4.2, 5.6], "RPBE": [0.97, 2.9, 4.8, 6.0], "bonds_at_the_saddle": "Mo–N 2.66 Å", "log10_prefactor": 13.3}, {"step": "CH3NCH2* → CH3NCH* + H*", "times": "7", "rev-vdW-DF2": [0.13, 1.14, 3.3, 5.3, 6.6], "r²SCAN+rVV10": [0.14, 1.23, 2.4, 4.5, 6.0], "optB88-vdW": [0.17, 1.18, 3.0, 5.0, 6.4], "RPBE": [0.13, 1.13, 3.5, 5.4, 6.7], "bonds_at_the_saddle": "C–H 1.90 Å", "log10_prefactor": 15.3}, {"step": "CH3NCH2* → CH3NCH2(g)", "times": "3", "rev-vdW-DF2": [2.3, 2.3, -5.1, -1.0, 1.9], "r²SCAN+rVV10": [2.45, 2.45, -6.7, -2.4, 0.7], "optB88-vdW": [2.28, 2.28, -4.9, -0.9, 2.0], "RPBE": [1.19, 1.19, 6.8, 8.8, 10.2], "log10_prefactor": 19.2}, {"step": "CH3NCH* → CH3NC* + H*", "times": "7", "rev-vdW-DF2": [0.4, 1.25, 2.8, 4.9, 6.5], "r²SCAN+rVV10": [0.39, 1.34, 1.8, 4.2, 5.8], "optB88-vdW": [1.2, 3.3, 5.4, 6.8], "RPBE": [0.21, 0.87, 6.9, 8.3, 9.3], "bonds_at_the_saddle": "C–H 1.72 Å", "log10_prefactor": 16.0}, {"step": "CH3NC* → CH2NC* + H*", "times": "7", "rev-vdW-DF2": [0.05, 0.86, 4.9, 6.2, 7.1], "r²SCAN+rVV10": [0.1, 0.94, 4.0, 5.4, 6.5], "optB88-vdW": [0.05, 0.87, 4.8, 6.1, 7.1], "RPBE": [-0.07, 0.84, 5.1, 6.3, 7.2], "bonds_at_the_saddle": "C–H 1.66 Å", "log10_prefactor": 13.7}, {"step": "CH2NC* → CN* + CH2*", "times": "7", "rev-vdW-DF2": [-0.47, 1.17, 0.2, 2.3, 3.8], "r²SCAN+rVV10": [-0.66, 1.13, 0.8, 2.8, 4.2], "optB88-vdW": [-0.51, 1.15, 0.5, 2.5, 4.0], "RPBE": [-0.35, 1.4, -2.2, 0.3, 2.1], "bonds_at_the_saddle": "N–C 2.04 Å", "log10_prefactor": 12.7}, {"step": "CH2* → CH* + H*", "times": "7", "rev-vdW-DF2": [-0.2, 0.59, 7.9, 8.8, 9.4], "r²SCAN+rVV10": [-0.19, 0.61, 7.6, 8.6, 9.2], "optB88-vdW": [-0.17, 0.64, 7.3, 8.3, 9.0], "RPBE": [-0.02, 0.67, 7.0, 8.0, 8.8], "bonds_at_the_saddle": "C–H 1.60 Å", "log10_prefactor": 13.9}, {"step": "CN* + H* → HCN*", "times": "7", "rev-vdW-DF2": [0.18, 1.22, 0.3, 2.5, 4.1], "r²SCAN+rVV10": [0.21, 1.3, -0.5, 1.9, 3.5], "optB88-vdW": [0.27, 1.29, -0.4, 1.9, 3.6], "RPBE": [0.36, 1.23, 0.2, 2.4, 4.0], "bonds_at_the_saddle": "C–H 1.39 Å", "log10_prefactor": 13.3}, {"step": "CH* + N* → HCN*", "times": "7", "rev-vdW-DF2": [0.75, 1.57, -3.5, -0.5, 1.5], "r²SCAN+rVV10": [0.85, 1.73, -5.2, -1.9, 0.3], "optB88-vdW": [0.79, 1.64, -4.2, -1.1, 1.0], "RPBE": [0.76, 1.64, -4.2, -1.1, 1.0], "bonds_at_the_saddle": "C–N 1.86 Å", "log10_prefactor": 13.3}, {"step": "HCN* → HCN(g)", "times": "14", "rev-vdW-DF2": [1.65, 1.65, -0.3, 2.7, 4.8], "r²SCAN+rVV10": [1.77, 1.77, -1.5, 1.7, 3.9], "optB88-vdW": [1.55, 1.55, 0.8, 3.6, 5.5], "RPBE": [0.86, 0.86, 8.2, 9.7, 10.7], "log10_prefactor": 17.3}, {"step": "2 H* → H2*", "times": "41/2", "note": "Its top is the highest of several saddles.", "rev-vdW-DF2": [1.01, 1.18, 2.1, 4.3, 6.0], "r²SCAN+rVV10": [1.17, 1.29, 0.9, 3.4, 5.2], "optB88-vdW": [0.96, 1.14, 2.5, 4.7, 6.3], "RPBE": [0.86, 1.11, 2.8, 5.0, 6.5], "bonds_at_the_saddle": "H–H 0.76 Å", "log10_prefactor": 14.8}, {"step": "H2* → H2(g)", "times": "41/2", "rev-vdW-DF2": [0.06, 0.06, 11.4, 11.4, 11.3], "r²SCAN+rVV10": [0.05, 0.05, 11.5, 11.4, 11.4], "optB88-vdW": [0.07, 0.07, 11.3, 11.2, 11.2], "RPBE": [-0.01, 0.0, 12.2, 12.0, 11.8], "log10_prefactor": 11.9}]}, {"dose": "SiH3CH3", "sum": "3 SiH3CH3(g) + 3 N* → 3 HCN(g) + 15/2 H2(g) + 3 Si*", "steps": [{"step": "SiH3CH3(g) → SiH3CH3*", "times": "3", "rev-vdW-DF2": [-1.25, 0.0, 5.1, 5.0, 5.0], "r²SCAN+rVV10": [-1.38, 0.0, 5.1, 5.0, 5.0], "optB88-vdW": [-1.15, 0.0, 5.1, 5.0, 5.0], "RPBE": [-0.49, 0.0, 5.1, 5.0, 5.0]}, {"step": "SiH3CH3* → SiH2CH3* + H*, with no saddle by assumption", "times": "3", "note": "Many starts of SiH3CH3* fell apart as they relaxed on the learned potential PET-MAD, so the simulation lets it split and rejoin with no saddle, beside any path that has one. DFT didn't test that.", "reaction_energy_eV": {"rev-vdW-DF2": -0.69, "r²SCAN+rVV10": -0.7, "optB88-vdW": -0.73, "RPBE": -0.69}}, {"step": "SiH2CH3* → SiHCH3* + H*", "times": "3", "rev-vdW-DF2": [-0.06, 0.62, 6.7, 7.8, 8.6], "r²SCAN+rVV10": [-0.13, 0.6, 6.9, 8.0, 8.7], "optB88-vdW": [0.02, 0.66, 6.3, 7.4, 8.3], "RPBE": [-0.03, 0.53, 7.6, 8.6, 9.2], "bonds_at_the_saddle": "Si–H 1.83 Å", "log10_prefactor": 13.2}, {"step": "SiHCH3* → SiCH3* + H*", "times": "3", "rev-vdW-DF2": [-0.3, 0.33, 9.7, 10.2, 10.6], "r²SCAN+rVV10": [-0.32, 0.26, 10.5, 10.9, 11.2], "optB88-vdW": [-0.31, 0.33, 9.7, 10.2, 10.6], "RPBE": [-0.31, 0.16, 11.5, 11.7, 11.9], "bonds_at_the_saddle": "Si–H 1.89 Å", "log10_prefactor": 13.1}, {"step": "SiCH3* → CH3* + Si*", "times": "3", "rev-vdW-DF2": [0.54, 1.45, -2.9, -0.2, 1.6], "r²SCAN+rVV10": [0.59, 1.62, -4.6, -1.7, 0.4], "optB88-vdW": [0.63, 1.51, -3.5, -0.8, 1.2], "RPBE": [0.7, 1.6, -4.5, -1.6, 0.5], "bonds_at_the_saddle": "C–Si 2.22 Å", "log10_prefactor": 12.5}, {"step": "CH3* → CH2* + H*", "times": "3", "rev-vdW-DF2": [-0.02, 0.89, 4.6, 6.1, 7.1], "r²SCAN+rVV10": [-0.08, 0.97, 3.8, 5.4, 6.5], "optB88-vdW": [-0.02, 0.92, 4.4, 5.9, 7.0], "RPBE": [-0.09, 0.92, 4.4, 5.9, 6.9], "bonds_at_the_saddle": "C–H 1.88 Å", "log10_prefactor": 14.0}, {"step": "CH2* → CH* + H*", "times": "3", "values": "as above"}, {"step": "CH* + N* → HCN*", "times": "3", "values": "as above"}, {"step": "HCN* → HCN(g)", "times": "3", "values": "as above"}, {"step": "2 H* → H2*", "times": "15/2", "values": "as above"}, {"step": "H2* → H2(g)", "times": "15/2", "values": "as above"}]}]}, "competing_reactions": {"fastest_steps_of_each_reactant_and_ligand": {"Mo((CH3)3CN)2(N(CH3)2)2*": [{"step": "Mo((CH3)3CN)2(N(CH3)2)2* → Mo((CH3)3CN)2(N(CH3)2)* + N(CH3)2*", "values": "as above"}, {"step": "Mo((CH3)3CN)2(N(CH3)2)2* → Mo(CH3C(CH2)(CH3)N)((CH3)3CN)(N(CH3)2)2* + H*", "rev-vdW-DF2": [-0.4, 1.08, 2.3, 4.1, 5.3], "r²SCAN+rVV10": [-0.46, 1.14, 1.6, 3.5, 4.8], "optB88-vdW": [-0.18, 1.17, 1.3, 3.2, 4.6], "RPBE": [1.19, 1.46, -1.7, 0.7, 2.4], "bonds_at_the_saddle": "C–H 1.58 Å", "log10_prefactor": 13.5}, {"step": "Mo((CH3)3CN)2(N(CH3)2)2* → Mo((CH3)3CN)2(N(CH3)2)2(g)", "rev-vdW-DF2": [2.28, 2.28, -0.3, 3.7, 6.4], "r²SCAN+rVV10": [2.6, 2.6, -3.8, 0.8, 4.0], "optB88-vdW": [2.44, 2.44, -2.0, 2.3, 5.3], "RPBE": [-0.24, 0.0, 13.0, 13.1, 13.1], "log10_prefactor": 23.7}], "SiH3CH3*": [{"step": "SiH3CH3* → SiH2CH3* + H*", "rev-vdW-DF2": [-0.69, 0.02, 12.7, 12.7, 12.7], "r²SCAN+rVV10": [-0.7, 0.03, 12.6, 12.7, 12.7], "optB88-vdW": [-0.73, 0.02, 12.7, 12.7, 12.7], "RPBE": [-0.69, 0.02, 12.8, 12.8, 12.8], "bonds_at_the_saddle": "Si–H 1.95 Å", "log10_prefactor": 12.9}, {"step": "SiH3CH3* → SiH3CH3(g)", "rev-vdW-DF2": [1.25, 1.25, 3.6, 5.8, 7.3], "r²SCAN+rVV10": [1.38, 1.38, 2.2, 4.7, 6.4], "optB88-vdW": [1.15, 1.15, 4.7, 6.8, 8.2], "RPBE": [0.49, 0.49, 11.7, 12.5, 13.0], "log10_prefactor": 16.8}, {"step": "SiH3CH3* → SiH3* + CH3*", "rev-vdW-DF2": [-0.2, 1.77, -5.9, -2.7, -0.4], "r²SCAN+rVV10": [-0.17, 1.87, -7.0, -3.6, -1.2], "optB88-vdW": [-0.23, 1.85, -6.7, -3.4, -1.0], "RPBE": [-0.05, 1.95, -7.8, -4.3, -1.8], "bonds_at_the_saddle": "C–Si 2.32 Å", "log10_prefactor": 12.9}], "(CH3)3CN*": [{"step": "(CH3)3CN* → CH3C(CH2)(CH3)N* + H*", "values": "as above"}], "N(CH3)2*": [{"step": "N(CH3)2* → CH3NCH2* + H*", "rev-vdW-DF2": [-0.28, 1.46, -1.0, 1.5, 3.2], "r²SCAN+rVV10": [-0.34, 1.46, -1.1, 1.4, 3.2], "optB88-vdW": [-0.23, 1.58, -2.3, 0.4, 2.3], "RPBE": [-0.11, 1.4, -0.4, 2.0, 3.7], "bonds_at_the_saddle": "C–H 1.42 Å", "log10_prefactor": 14.3}]}, "the_precursor_alone": {"about": "One dose and purge of the precursor on the clean face at 400 °C, in rev-vdW-DF2's simulation.", "gases_given_off_less_taken_up_per_nm2": {"H2(g)": 30, "HCN(g)": 16, "CH3C(CH2)CH3(g)": 15, "Mo((CH3)3CN)2(N(CH3)2)2(g)": -7.5, "CH3NCH2(g)": 5.6, "C2H2(g)": 0.0096}, "left_on_each_nm2": {"N*": 7.5, "CCC*": 0.71, "CN*": 0.2}, "one_of_its_routes": "1/4 Mo5Si3(s) + Mo((CH3)3CN)2(N(CH3)2)2(g) → 3/4 Mo3Si(s) + 2 CH3C(CH2)CH3(g) + 2 CH3NCH2(g) + 2 H2(g) + 2 N*", "steps": [{"step": "Mo((CH3)3CN)2(N(CH3)2)2(g) → Mo((CH3)3CN)2(N(CH3)2)2*", "values": "as above"}, {"step": "Mo((CH3)3CN)2(N(CH3)2)2* → Mo((CH3)3CN)2(N(CH3)2)* + N(CH3)2*", "values": "as above"}, {"step": "Mo((CH3)3CN)2(N(CH3)2)* → Mo((CH3)3CN)(N(CH3)2)* + (CH3)3CN*", "values": "as above"}, {"step": "Mo((CH3)3CN)(N(CH3)2)* → Mo(N(CH3)2)* + (CH3)3CN*", "values": "as above"}, {"step": "(CH3)3CN* → CH3C(CH2)(CH3)N* + H*", "times": "2", "values": "as above"}, {"step": "CH3C(CH2)(CH3)N* → CH3C(CH2)CH3* + N*", "times": "2", "values": "as above"}, {"step": "CH3C(CH2)CH3* → CH3C(CH2)CH3(g)", "times": "2", "values": "as above"}, {"step": "Mo(N(CH3)2)* → Mo(CH3NCH2)* + H*", "values": "as above"}, {"step": "Mo(CH3NCH2)* → Mo* + CH3NCH2*", "values": "as above"}, {"step": "Mo* → Mo(s)", "values": "as above"}, {"step": "Mo(N(CH3)2)* + N(CH3)2* → Mo(N(CH3)2)2*", "values": "as above"}, {"step": "Mo(N(CH3)2)2* → Mo(CH3NCH2)(N(CH3)2)* + H*", "values": "as above"}, {"step": "Mo(CH3NCH2)(N(CH3)2)* → Mo(N(CH3)2)* + CH3NCH2*", "values": "as above"}, {"step": "CH3NCH2* → CH3NCH2(g)", "times": "2", "values": "as above"}, {"step": "2 H* → H2*", "times": "2", "values": "as above"}, {"step": "H2* → H2(g)", "times": "2", "values": "as above"}, {"step": "3/4 Mo5Si3(s) → 5/4 Mo3Si(s) + Si*", "times": "3/5", "reaction_energy_eV": {"rev-vdW-DF2": 0.93, "r²SCAN+rVV10": 1.01, "optB88-vdW": 0.9, "RPBE": 0.94}}, {"step": "5/3 Mo(s) + Si* → 1/3 Mo5Si3(s)", "times": "3/5", "values": "as above"}]}, "by_thermodynamics": {"about": "Each reactant's most favourable overall reaction by itself or with the film, whatever its rate, among the calculated solids and this network's gases, by rev-vdW-DF2's free energy at 300 °C.", "Mo((CH3)3CN)2(N(CH3)2)2": {"reaction": "19/7 Mo5Si3(s) + Mo((CH3)3CN)2(N(CH3)2)2(g) → 18/7 MoSi2(s) + Si3N4(s) + 12 MoC(s) + 15 H2(g)", "electronic energy, and free energy at 200, 300 and 400 °C with each gas at 1 bar, in eV": {"rev-vdW-DF2": [-3.82, -13.99, -15.39, -16.83], "r²SCAN+rVV10": [-2.81, -12.99, -14.38, -15.83], "optB88-vdW": [-3.96, -14.14, -15.53, -16.98], "RPBE": [1.77, -8.41, -9.8, -11.25]}, "agreement": "The functionals agree on the sign at 300 °C, where they differ by up to 5.73 eV, or 42% of its mean size."}, "SiH3CH3": {"reaction": "3/7 Mo5Si3(s) + SiH3CH3(g) → 8/7 MoSi2(s) + MoC(s) + 3 H2(g)", "electronic energy, and free energy at 200, 300 and 400 °C with each gas at 1 bar, in eV": {"rev-vdW-DF2": [-0.16, -1.35, -1.52, -1.71], "r²SCAN+rVV10": [0.06, -1.12, -1.3, -1.48], "optB88-vdW": [0.1, -1.09, -1.27, -1.45], "RPBE": [0.47, -0.71, -0.89, -1.07]}, "agreement": "The functionals agree on the sign at 300 °C, where they differ by up to 0.63 eV, or 51% of its mean size."}}, "decomposition_in_the_gas": {"method": "Single points in Gaussian bases in our DFT code, on PBE0-D3(BJ) structures, for the single steps that a search with the learned potential OrbMol-v2 found likeliest. Saddles have transition-state theory's rates, and bonds that break without one a ceiling, from rejoining at every collision. The rates are for 10 Pa of the vapour in 100 Pa of N2, and are forward ones alone, so less is lost where the products rejoin. Surfaces, chains and routes of several steps aren't counted, and can be far faster. Against 5 measured rates of silanes' and aluminium alkyls' eliminations at high pressure, the rates were off by a mean factor of 18.1 in ωB97M-V, 19.8 in PBE0-D3(BJ) and 86.0 in r²SCAN-D4. As free-energy barriers, in ωB97M-V, 8 differences between them of over 0.2 eV (0.68 on average) were 29% off, and 100% had the right sign. So ωB97M-V missed our pass mark (tenfold, with differences under 50% off and 85% right in sign). No transition metal's rate was checked, nor the slowing at low pressure. These rates aren't in the simulation.", "Mo((CH3)3CN)2(N(CH3)2)2": {"fastest_at_400_°C": "Mo((CH3)3CN)2(N(CH3)2)2 → Mo(CH3C(CH3)N)((CH3)3CN)(N(CH3)2)2 + CH3", "log10 of a ceiling on the calculated channels' forward rate per second at 200, 300 and 400 °C": {"ωB97M-V": [-6.4, -2.9, 0.1], "PBE0-D3(BJ)": [-5.2, -2.0, 0.5], "r²SCAN-D4": [-5.2, -1.6, 1.5], "ωB97M(2)": [-6.3, -3.0, -0.6]}}, "SiH3CH3": {"fastest_at_400_°C": "SiH3CH3 → SiHCH3 + H2", "doubts": ["This molecule is one of the check's. At 915 °C and high pressure, ωB97M-V's rate for single molecules is 1.8 times too slow."], "log10 of the calculated channels' forward rate per second at 200, 300 and 400 °C": {"ωB97M-V": [-14.1, -9.2, -5.7], "PBE0-D3(BJ)": [-12.9, -8.2, -4.9], "r²SCAN-D4": [-12.6, -7.9, -4.7], "ωB97M(2)": [-15.1, -10.0, -6.4], "CCSD(T)": [-14.6, -9.5, -6.0]}}}}, "simulated_growth": {"about": "Simulated every 25 °C. Growth is the metal's atoms a nm² in the last cycle, and counts from 0.15. It's unlimited, as in chemical vapour deposition, if it's over 30 or if a dose of the precursor by itself still deposits over a quarter as much after 200 to 1,900 s of it, on the shared steps, which lack any traps or routes that this cycle's add. That deposit may then still be changing, by tenfold or more. What one reactant deposits otherwise is named at about that share, and etching is a net loss of the metal. Such rates assume an endless supply of gas. Self-limited growth needn't be saturated, since the cycle may clear the residues that stop a reactant by itself. A window is where growth is self-limited, the metal's share of the deposit is within 9 at.% of the film's, the precursor doesn't go on depositing with its residues, and no foreign solid is named. One is named only if it's favoured at the end of every dose (in unlimited growth, of the precursor's), among the elements and the incomplete set of compounds, nearly all binary, that were calculated. The face also has to hold over one atom a nm² of each of its foreign elements, even if only in whole ligands, so a solid may be favoured within a window too. Of several, the one that gains most for each of its atoms is named, though another may be more stable. Where the cycles swing, and no solid passes that test in all of them, one that passes it in over half of them is named. All four functionals put every checked deposition from a halide, a carbonyl or RuO4 too far uphill, by about half of its enthalpy's mean size, so a lack of growth, or etching, may be false even where they agree.", "doubt": "Any metal from the precursor by itself grows at this compound face's rates, though it would soon cover the face, so such growth may be false. The precursor's carbon has no sink in the model's main runs, so any that stays shuts the face, and limits the growth by assumption. A lack of deposition by the precursor alone, or a window's upper end, is therefore no sign that it's stable. In the other limit, if its carbon can also become graphite with no barrier, which may be too easy, the precursor alone first goes on depositing at 475 °C in rev-vdW-DF2. Only bare C atoms and chains become graphite, so any other fragments can jam the face, and delay that by over 100 K.", "rev-vdW-DF2": {"outcomes": {"50 to 175 °C": "no growth of Mo5Si3, with solid C favoured", "200 to 350 °C": "no growth of Mo5Si3, with solid SiC favoured", "375 to 450 °C": "no growth of Mo5Si3, with solid Si3N4 favoured", "475 to 500 °C": "no growth of Mo5Si3, with solid SiC favoured; the precursor by itself deposits more if its residues can form MoN", "525 to 650 °C": "no growth of Mo5Si3, with solid SiC favoured"}, "°C": [100, 150, 200, 250, 300, 350, 400], "Mo in a cycle": [0, 0, 0, 0.035, 0.029, 0.038, 0.058], "Si in a cycle": [0, 0.06, 0.0097, 0.071, 0.058, 0.077, 0.12], "Mo from the precursor alone, with no sink for its carbon": [0, 0, 0, 0.012, 0.012, 0, 0], "Mo from the precursor alone, if its residues can form solids, and its carbon graphite, with no barrier": [0, 0, 0, 0.018, 0.01, 0, 0], "still_changing_in_the_last_cycle": "225 to 350 and 500 °C", "earlier_cycles_that_did_grow_where_the_last_doesn't,_if_ten_or_more": {"300 °C": 16, "325 °C": 23, "350 °C": 31, "375 °C": 21, "400 °C": 10}, "C left in broken ligands by its first dose": [1.6, 0.53, 1.6, 2.5, 1.6, 1.6, 2.3], "at_400_°C_where_the_cycles_give_no_growth": {"left_on_each_nm2": {"Si*": 18, "N*": 6.5, "CCC*": 2.9}, "most_limiting_step": "None was confirmed. Making CH3NCH2* → CH3NCH* + H* ten times faster both ways raises the growth a few cycles later from 0.057 to 0.32, the most of 31 tried that pile up no residue, but that gain fades. Over the last 20 of 200 more cycles the mean growth is 0.00015 with that haste, and 0.049 without. No other step was followed so long."}}, "r²SCAN+rVV10": {"outcomes": {"50 to 225 °C": "no growth of Mo5Si3, with solid C favoured", "250 to 325 °C": "no growth of Mo5Si3, with solid SiC favoured", "350 to 550 °C": "no growth of Mo5Si3, with solid Si3N4 favoured", "575 °C": "no growth of Mo5Si3, with solid Si3N4 favoured; the precursor by itself deposits more if its residues can form MoN", "600 to 625 °C": "unlimited growth, off the film's composition, with solid Si3N4 favoured", "650 °C": "no growth of Mo5Si3, with solid SiC favoured"}, "°C": [100, 150, 200, 250, 300, 350, 400], "Mo in a cycle": [0, 0, 0, 0.0091, 0.026, 0.0091, 0.057], "Si in a cycle": [0, 0, 0.064, 0.018, 0.051, 0.018, 0.11], "Mo from the precursor alone, with no sink for its carbon": [0, 0, 0, 0, 0.014, 0, 0], "Mo from the precursor alone, if its residues can form solids, and its carbon graphite, with no barrier": [0, 0, 0, 0, 0.021, 0.018, 0], "still_changing_in_the_last_cycle": "275 to 400 and 575 °C", "earlier_cycles_that_did_grow_where_the_last_doesn't,_if_ten_or_more": {"375 °C": 13, "400 °C": 18}, "where_the_layer_swings_from_cycle_to_cycle_so_that_the_last_ones'_mean_is_given": "650 °C", "C left in broken ligands by its first dose": [1.5, 0.083, 0.22, 1.0, 1.1, 1.7, 1.5], "at_400_°C_where_the_cycles_give_no_growth": {"left_on_each_nm2": {"Si*": 18, "N*": 6.7, "CCC*": 2.8}}}, "optB88-vdW": {"outcomes": {"50 to 200 °C": "no growth of Mo5Si3, with solid C favoured", "225 to 325 °C": "no growth of Mo5Si3, with solid SiC favoured", "350 to 500 °C": "no growth of Mo5Si3, with solid Si3N4 favoured", "525 to 550 °C": "no growth of Mo5Si3, with solid SiC favoured; the precursor by itself deposits more if its residues can form MoN", "575 to 650 °C": "no growth of Mo5Si3, with solid SiC favoured"}, "°C": [100, 150, 200, 250, 300, 350, 400], "Mo in a cycle": [0, 0, 0, 0.026, 0.056, 0.057, 0.026], "Si in a cycle": [0, 0.01, 0.007, 0.052, 0.11, 0.11, 0.052], "Mo from the precursor alone, with no sink for its carbon": [0, 0, 0, 0.026, 0.028, 0, 0], "Mo from the precursor alone, if its residues can form solids, and its carbon graphite, with no barrier": [0, 0, 0, 0.02, 0.023, 0, 0], "still_changing_in_the_last_cycle": "225 to 350 and 575 to 625 °C", "earlier_cycles_that_did_grow_where_the_last_doesn't,_if_ten_or_more": {"300 °C": 18, "325 °C": 23, "350 °C": 26, "375 °C": 15}, "where_the_layer_swings_from_cycle_to_cycle_so_that_the_last_ones'_mean_is_given": "525 to 550 °C", "C left in broken ligands by its first dose": [1.4, 0.45, 0.97, 1.6, 1.2, 0.98, 0.98], "at_400_°C_where_the_cycles_give_no_growth": {"left_on_each_nm2": {"Si*": 18, "N*": 8.3, "CCC*": 2.3}, "most_limiting_step": "None was found within a few cycles, but making CH* + N* → HCN* ten times faster both ways helps later. Over the last 20 of 200 more cycles the mean growth is 0.18 with that haste, and 0.025 without. No other step was followed so long."}}, "RPBE": {"outcomes": {"50 to 200 °C": "no growth of Mo5Si3, with solid C favoured", "225 to 650 °C": "no growth of Mo5Si3, with solid SiC favoured"}, "°C": [100, 150, 200, 250, 300, 350, 400], "Mo in a cycle": [0, 0, 0, 0, 0, 0, 0], "Si in a cycle": [0, 0.029, 0, 0, 0, 0, 0], "Mo from the precursor alone, with no sink for its carbon": [0, 0, 0, 0, 0, 0, 0], "Mo from the precursor alone, if its residues can form solids, and its carbon graphite, with no barrier": [0, 0, 0, 0, 0, 0, 0], "C left in broken ligands by its first dose": [0, 0, 0, 0, 0, 0, 0], "at_400_°C_where_the_cycles_give_no_growth": {"left_on_each_nm2": {"Si*": 18, "CCC*": 0.51}}}, "rev-vdW-DF2, if every adsorbate crowds every other": {"50 °C": "no growth of Mo5Si3", "75 °C": "no growth of Mo5Si3, with solid MoC favoured", "100 to 250 °C": "no growth of Mo5Si3, with solid C favoured", "275 to 300 °C": "no growth of Mo5Si3, with solid Si3N4 favoured", "325 °C": "no growth of Mo5Si3, with solid SiC favoured", "350 to 375 °C": "no growth of Mo5Si3", "400 °C": "no growth of Mo5Si3, with solid Si3N4 favoured", "425 to 450 °C": "no growth of Mo5Si3", "475 to 575 °C": "no growth of Mo5Si3; the precursor by itself deposits more if its residues can form MoN", "600 to 650 °C": "no growth of Mo5Si3"}}, "one_simulated_cycle": {"about": "Cycle 100 of rev-vdW-DF2's simulation at 400 °C, on each nm². Only the largest amounts are given.", "doses": [{"dose": "Mo((CH3)3CN)2(N(CH3)2)2", "gases_given_off_less_taken_up": {"H2(g)": 0.14, "CH3C(CH2)CH3(g)": 0.12, "CH3NCH2(g)": 0.099, "Mo((CH3)3CN)2(N(CH3)2)2(g)": -0.058, "HCN(g)": 0.032}, "left_after_its_purge": {"Si*": 18, "N*": 6.6, "CCC*": 2.9}, "change_in_solids": {"MoSi2(s)": 0.058}}, {"dose": "SiH3CH3", "gases_given_off_less_taken_up": {"H2(g)": 0.29, "SiH3CH3(g)": -0.12, "HCN(g)": 0.1}, "left_after_its_purge": {"Si*": 18, "N*": 6.5, "CCC*": 2.9}, "change_in_solids": {}}], "atoms_still_piling_up_in_each_cycle": {"C": 0.0079}}, "simulated_window_up_to_400_°C": {"rev-vdW-DF2": "none", "r²SCAN+rVV10": "none", "optB88-vdW": "none", "RPBE": "none", "agreement": "No functional has one.", "rev-vdW-DF2, if every adsorbate crowds every other": "none"}}